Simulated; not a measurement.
{"formula": "Li2Mg2Si4O11", "space_group": "P-1", "property": "dielectric response", "method": {"name": "r²SCAN perturbation theory, at 0 K", "program": "dft", "known_error": "In our tests against measurements, in r²SCAN, electronic permittivities of main-group and closed-shell compounds were typically 4% too high (65 crystals), and static ones under 20 were 4% off (85, mostly measured at room temperature)."}, "notes": ["The indices and the reflectance, at normal incidence, hold well below the gap and above the vibrations, and the polarisability is by Clausius and Mossotti's relation. A single permittivity is a mean over directions, and the single index and the reflectance follow from the mean electronic permittivity. The principal indices are listed lowest first, and the birefringence is their spread.", "Tensors have x along a and y in the plane of a and b, and a Born tensor is that of the atom at its site's listed position, with a row for each direction of the field. An element's sites are numbered in the structure's order.", "The listed frequencies are harmonic, at Γ and transverse, with each degenerate set given once. Stability away from Γ wasn't calculated.", "The remaining notes are on the crystal's structure and ground state.", "The gap in r²SCAN is typically 20 to 30% too narrow, by our tests."], "values": {"static_permittivity": 8.55, "electronic_permittivity": 2.6, "ionic_permittivity": 5.95, "refractive_index": 1.61, "principal_refractive_indices": [1.603, 1.616, 1.619], "birefringence": 0.016, "reflectance_below_the_gap": 0.055, "electronic_polarisability_Å3_per_formula_unit": 16.9, "static_permittivity_tensor": [[11.7, -0.59, -0.51], [-0.59, 8.03, 0.03], [-0.51, 0.03, 5.91]], "electronic_permittivity_tensor": [[2.62, 0, 0], [0, 2.6, -0.02], [0, -0.02, 2.59]], "born_charges_e": [{"site": "Li1", "mean": 1.16, "tensor": [[1.09, 0.01, -0.06], [0.05, 1.14, 0.08], [-0.08, 0.09, 1.23]]}, {"site": "Li2", "mean": 1.08, "tensor": [[1.04, -0.01, 0.06], [-0.06, 1.05, 0.13], [0.09, 0.1, 1.16]]}, {"site": "Mg1", "mean": 2.1, "tensor": [[2.16, 0.01, 0.03], [-0.06, 2.06, 0.14], [0.09, 0.08, 2.09]]}, {"site": "Mg2", "mean": 2.16, "tensor": [[2.15, 0, -0.03], [0.07, 2.13, 0], [-0.08, 0.02, 2.21]]}, {"site": "Si1", "mean": 3.17, "tensor": [[3.41, -0.01, 0.04], [0.05, 3.07, -0.31], [0.02, -0.32, 3.01]]}, {"site": "Si2", "mean": 2.97, "tensor": [[2.97, 0.03, 0], [0.02, 2.77, -0.04], [0.01, -0.36, 3.18]]}, {"site": "Si3", "mean": 2.98, "tensor": [[2.95, -0.02, -0.02], [-0.04, 3.17, -0.3], [0.03, 0.04, 2.81]]}, {"site": "Si4", "mean": 3.16, "tensor": [[3.38, -0.01, 0.02], [-0.02, 3.08, -0.32], [-0.02, -0.31, 3.02]]}, {"site": "O1", "mean": -1.71, "tensor": [[-1.57, -0.01, 0.02], [-0.02, -1.73, -0.23], [0.01, -0.24, -1.81]]}, {"site": "O2", "mean": -1.71, "tensor": [[-1.79, 0.53, -0.44], [0.44, -1.48, 0.39], [-0.38, 0.45, -1.86]]}, {"site": "O3", "mean": -1.74, "tensor": [[-1.8, -0.53, 0.5], [-0.48, -1.93, 0.35], [0.4, 0.3, -1.47]]}, {"site": "O4", "mean": -1.67, "tensor": [[-1.55, -0.03, -0.02], [-0.02, -1.64, -0.26], [-0.01, -0.41, -1.83]]}, {"site": "O5", "mean": -1.64, "tensor": [[-1.42, 0.01, 0.01], [0.04, -1.71, -0.4], [0.02, -0.24, -1.8]]}, {"site": "O6", "mean": -1.73, "tensor": [[-2.81, 0.01, -0.02], [0, -1.25, -0.04], [-0.01, -0.05, -1.15]]}, {"site": "O7", "mean": -1.69, "tensor": [[-1.42, -0.02, -0.02], [-0.03, -1.35, 0.21], [-0.03, 0.22, -2.32]]}, {"site": "O8", "mean": -1.72, "tensor": [[-1.54, 0.03, 0], [0.04, -2.25, 0.03], [-0.01, 0.04, -1.36]]}, {"site": "O9", "mean": -1.72, "tensor": [[-1.57, 0.01, -0.02], [-0.01, -1.79, -0.23], [-0.01, -0.21, -1.78]]}, {"site": "O10", "mean": -1.72, "tensor": [[-1.79, -0.54, 0.45], [-0.46, -1.48, 0.39], [0.38, 0.48, -1.88]]}, {"site": "O11", "mean": -1.73, "tensor": [[-1.87, 0.54, -0.5], [0.49, -1.87, 0.4], [-0.41, 0.32, -1.44]]}], "infrared_active_frequencies_cm-1": [112, 147, 160, 168, 182, 193, 198, 206, 225, 233, 245, 260, 272, 273, 279, 292, 301, 304, 306, 332, 344, 352, 374, 381, 393, 410, 416, 427, 435, 446, 470, 477, 489, 498, 503, 523, 536, 570, 668, 684, 724, 753, 772, 932, 954, 972, 975, 977, 987, 1042, 1053, 1069, 1116, 1147], "permittivity_that_each_adds": [1.25, 0.12, 0.18, 0.37, 0.32, 0.09, 0.35, 0.08, 0.08, 0.07, 0.02, 0.14, 0.0, 0.12, 0.03, 0.03, 0.17, 0.09, 0.03, 0.18, 0.15, 0.08, 0.05, 0.01, 0.25, 0.33, 0.02, 0.05, 0.01, 0.05, 0.07, 0.29, 0.07, 0.08, 0.01, 0.03, 0.02, 0.03, 0.03, 0.04, 0.02, 0.0, 0.0, 0.02, 0.08, 0.02, 0.05, 0.08, 0.13, 0.04, 0.08, 0.01, 0.02, 0.01], "other_optical_frequencies_cm-1": [89, 120, 120, 135, 149, 157, 175, 185, 199, 209, 211, 229, 236, 247, 251, 266, 268, 283, 295, 298, 302, 308, 319, 331, 351, 358, 375, 382, 399, 407, 433, 439, 448, 468, 478, 503, 523, 526, 546, 548, 566, 679, 689, 710, 757, 790, 922, 954, 965, 973, 974, 1035, 1054, 1055, 1076, 1095, 1148], "highest_polar_longitudinal_frequency_cm-1": 1176}, "structure": {"cell": {"a": 6.881, "b": 7.4, "c": 8.646, "alpha": 99.35, "beta": 101.11, "gamma": 104.73}, "sites": [["Li", "2i", 0.1077, 0.2912, 0.1949], ["Li", "2i", 0.3626, 0.749, 0.8452], ["Mg", "2i", 0.1304, 0.8814, 0.6011], ["Mg", "2i", 0.382, 0.1194, 0.3906], ["Si", "2i", 0.0202, 0.7243, 0.2251], ["Si", "2i", 0.2608, 0.1071, 0.9691], ["Si", "2i", 0.2676, 0.4754, 0.5934], ["Si", "2i", 0.4586, 0.7245, 0.2327], ["O", "2i", 0.0838, 0.9108, 0.3697], ["O", "2i", 0.1006, 0.2381, 0.9425], ["O", "2i", 0.1196, 0.4606, 0.7248], ["O", "2i", 0.1747, 0.3051, 0.4345], ["O", "2i", 0.1779, 0.9046, 0.8417], ["O", "2i", 0.2086, 0.6511, 0.181], ["O", "2i", 0.3188, 0.1149, 0.1569], ["O", "2i", 0.3164, 0.6954, 0.581], ["O", "2i", 0.4364, 0.0845, 0.627], ["O", "2i", 0.4757, 0.2408, 0.9342], ["O", "2i", 0.4806, 0.4537, 0.7043]], "relaxed_in": "r²SCAN", "starting_structure": "a calculated one from the Materials Project"}, "ground_state": {"method": "r²SCAN", "program": "dft", "energy_above_hull_meV_per_atom": 13, "magnetic_order": "none"}, "notes_on_the_results": {"notes": ["Of the 5.95 that the ions add to the mean permittivity, 1.25 comes from the vibration at 112 cm⁻¹ (kinetic energy 51% O and 42% Li). The polar vibrations' mean frequency, weighted by what each adds and taken over inverse squares, is 187 cm⁻¹.", "The lowest optical vibration's kinetic energy is 78% O and 16% Si, and the highest one's 80% O and 19% Si.", "The structure's symmetry forbids piezoelectricity."]}, "run_times": {"this_property": ["r²SCAN DFPT Γ-point phonons, permittivity and Born charges with their ground state (38 atoms, 30 k-points, further k-points of its own for the field's response): 2.3 min on 16 vCPUs (Intel Xeon)."]}}